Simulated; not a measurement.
{"material": "amorphous SiO₂/largely crystalline HfO₂ with an oxide layer of 50% Ca and 50% Mg", "family": "dipole layers between amorphous silica and largely crystalline hafnia", "design": {"dopant": "Mg", "codopant": "Ca", "share": 50}, "added_cations_1e14_per_cm2": {"Ca": 3.63, "Mg": 3.63}, "method": "Learned potentials made this structure. NEP89 quenched the two films, and PET-MAD relaxed them, and then, with every mass set to 25 u, melted the middle of the stack at 5000 K, held it at 3200 K for 4.5 ps, cooled it to 1400 K in 9 ps and then to 100 K, and relaxed it. r²SCAN at 500 eV (PAW, Γ point, dipole correction) then relaxed it for up to 12 steps, towards 0.12 eV/Å. Atoms tagged 0 stayed where the potentials put them, and those tagged 2 moved as one body. The undoped stacks' and crystalline oxides' values were calculated beforehand in the DFT code, with the same PAW files. A threshold shift is the vacuum step of a blank, which is the same stack with a layer of HfO₂, less this stack's.", "check_against_measurements": "This method missed its check: for six elements, differences between mean shifts were 0.32 V off, where 0.25 was allowed and predicting no change gives 0.44. That supports a large change's direction, and not its size. The other quantities are unchecked. No measured shift was compared for Ca.", "limits": "There is no silicon channel, gate metal or fixed charge, and the layer was put at the interface by hand. The potentials have no explicit long-range electrostatics. PET-MAD's energies favour large dipoles more than r²SCAN's do, so it probably exaggerates differences between layers. The slab's free faces can set its gap. The melt's height is fixed by an assumed volume for each oxide, which the added thickness mostly repeats.", "note": "This is one small glass. Its step scatters from glass to glass by 0.6 to 1.2 V, depending on the layer, so only the mean of many is a prediction. A state's shares are as the DFT code divides it among the atoms, and another division would give other shares.", "zero_of_the_shifts": "The blank only adds HfO₂ to HfO₂, which should shift nothing, yet its vacuum step lies 0.26 ± 0.05 V from that of the stack with no layer, for an unknown cause. So the zero of these shifts is unsure by about that much, and those from the blank were mostly more negative than the measured ones.", "threshold_shift_of_all_cells_V": {"mean": -0.598, "standard_error": 0.076, "cells": 128, "mean_from_the_stack_with_no_layer": -0.333}, "r2SCAN": {"vacuum_step_hafnia_less_silica_eV": -1.157, "slab_gap_eV": 4.19, "highest_filled_state_shares": {"O": 0.95, "Si": 0.02, "Hf": 0.0, "Mg": 0.01, "Ca": 0.01}, "lowest_empty_state_shares": {"O": 0.39, "Si": 0.0, "Hf": 0.6, "Mg": 0.0, "Ca": 0.0}, "threshold_shift_V": -0.62, "largest_force_left_eV_per_angstrom": 0.057, "dopants": {"Ca": {"effective_coordination_number": 4.89, "oxygen_bond_angstrom": 2.383, "share_of_its_oxygens_on_Si": 0.83, "share_of_its_oxygens_on_Hf": 0.44}, "Mg": {"effective_coordination_number": 4.22, "oxygen_bond_angstrom": 2.029, "share_of_its_oxygens_on_Si": 0.59, "share_of_its_oxygens_on_Hf": 0.59}}, "Si_O_Si_bridges": 37, "oxygens_on_one_Si": 22, "O_O_bonds": 0}, "structure_from_the_learned_potentials": {"cell_angstrom": [10.5, 10.5, 29.0], "elements": "O O Si O Si Si Si O O O O Si O O O O O O O Si O Si O Si O Si Si O O Si O Si O O O O O Si O O Si O Si Si O O Si O O O O Si Si O O O Si O Si O O O O O O O O Si O Si Si O O O O O Hf O O Hf Hf Hf O O Hf O O O O O Hf O O Hf Hf Hf Hf O O O O O Hf O Hf O O O Hf O O O O O O O Hf Hf Hf Hf Hf O Hf Hf O O O O O O Hf O O Hf O O O Hf O O Hf O O O O Mg O Ca Ca Mg O Ca Ca O O O Mg O Mg O", "tags": "1010111001001001011010101001001001000011101110100000010011100111011000101121211111112112222112121211112112212112222211111121211111112111122111111111111111111111", "positions_angstrom": [[3.469, 1.305, 10.109], [4.858, 1.587, 7.757], [4.944, 6.79, 9.68], [4.294, 5.002, 6.835], [0.402, 3.135, 16.535], [3.871, 1.707, 11.636], [2.095, 9.8, 15.312], [9.667, 4.363, 6.24], [8.791, 8.791, 8.383], [2.573, 1.859, 12.581], [9.619, 6.216, 7.903], [8.195, 3.984, 6.86], [3.997, 5.677, 10.508], [8.882, 0.385, 5.288], [7.023, 5.058, 6.504], [7.959, 5.032, 10.882], [2.601, 3.229, 6.024], [5.734, 7.747, 10.62], [10.299, 4.256, 10.285], [2.325, 1.642, 6.125], [0.999, 10.275, 14.203], [7.65, 1.052, 6.134], [6.486, 1.065, 14.046], [9.894, 7.629, 8.639], [4.962, 2.549, 16.59], [5.708, 5.776, 7.092], [1.197, 8.036, 6.364], [9.851, 2.767, 17.726], [0.794, 8.129, 7.961], [0.125, 5.529, 6.809], [6.105, 8.949, 13.374], [8.999, 10.402, 8.389], [2.305, 1.253, 7.728], [2.592, 4.66, 12.352], [0.942, 1.291, 5.382], [7.701, 0.554, 7.686], [5.988, 5.991, 8.68], [3.509, 1.893, 8.634], [4.815, 0.493, 12.125], [9.761, 0.858, 12.441], [4.176, 4.702, 11.87], [0.524, 9.231, 5.511], [6.189, 0.037, 12.848], [5.864, 8.249, 14.85], [2.827, 4.192, 15.054], [8.339, 3.732, 8.457], [9.89, 7.255, 13.4], [3.242, 3.494, 8.644], [4.696, 9.592, 7.2], [5.389, 7.23, 6.43], [7.774, 2.646, 6.081], [4.857, 0.524, 6.499], [4.173, 8.086, 7.108], [8.34, 2.489, 10.86], [3.883, 7.493, 8.602], [3.593, 0.827, 5.516], [8.73, 3.911, 10.027], [4.42, 7.614, 15.136], [10.067, 10.138, 13.505], [1.544, 5.079, 7.469], [6.196, 0.616, 5.601], [8.969, 10.401, 14.664], [4.632, 3.166, 11.539], [10.05, 7.3, 10.184], [0.556, 6.672, 5.743], [9.302, 0.278, 9.908], [6.812, 6.95, 15.242], [10.387, 0.167, 5.868], [2.803, 8.039, 6.247], [2.924, 4.26, 7.239], [8.666, 0.961, 11.204], [10.269, 0.291, 7.479], [5.017, 2.857, 20.426], [8.45, 1.233, 20.889], [6.058, 4.627, 21.888], [1.864, 2.96, 17.299], [1.783, 6.374, 22.865], [4.972, 6.362, 20.42], [0.45, 2.242, 15.216], [3.602, 4.082, 16.89], [6.537, 6.645, 17.493], [6.844, 3.332, 16.913], [7.327, 3.837, 15.068], [8.425, 8.157, 20.963], [9.468, 1.125, 22.642], [7.536, 2.888, 19.075], [0.328, 1.1, 19.473], [6.057, 1.127, 21.895], [8.254, 2.875, 22.989], [3.113, 8.125, 22.826], [6.946, 6.38, 21.27], [2.082, 8.18, 15.218], [9.974, 7.478, 14.988], [1.784, 9.871, 22.868], [4.034, 8.126, 20.953], [6.947, 2.876, 21.27], [1.513, 2.748, 19.319], [8.252, 6.369, 22.985], [5.128, 7.904, 17.766], [7.48, 6.68, 19.283], [7.659, 9.943, 19.297], [9.58, 10.05, 17.721], [9.47, 4.626, 22.63], [2.66, 6.112, 17.17], [9.531, 6.237, 16.435], [3.109, 1.123, 22.816], [0.032, 2.867, 21.926], [5.465, 4.935, 17.245], [6.947, 9.877, 21.273], [8.412, 4.637, 20.905], [2.501, 6.324, 20.946], [8.252, 9.871, 22.996], [0.031, 6.373, 21.929], [0.031, 9.871, 21.938], [6.056, 8.127, 21.897], [0.744, 4.62, 23.702], [4.089, 4.597, 20.992], [4.05, 1.098, 20.966], [8.107, 9.942, 16.34], [1.702, 6.12, 19.053], [1.616, 3.207, 13.653], [0.607, 6.43, 12.734], [9.469, 8.125, 22.638], [9.026, 8.324, 19.011], [3.111, 4.627, 22.814], [0.332, 8.608, 19.691], [1.99, 9.753, 17.045], [2.543, 9.826, 20.991], [2.932, 1.153, 19.212], [10.367, 6.709, 18.131], [3.332, 7.973, 16.938], [4.997, 9.855, 20.421], [0.743, 1.125, 23.712], [8.812, 1.19, 18.838], [8.21, 7.928, 17.108], [8.11, 5.058, 17.318], [0.165, 4.675, 16.083], [1.782, 2.872, 22.863], [0.742, 8.12, 23.71], [2.813, 8.091, 19.008], [1.619, 9.963, 19.07], [0.505, 4.522, 19.467], [7.634, 1.313, 16.912], [2.56, 2.906, 21.045], [3.47, 0.059, 15.126], [9.014, 4.433, 19.043], [8.527, 6.392, 13.077], [2.807, 6.382, 14.011], [7.812, 7.362, 11.011], [5.143, 0.861, 15.504], [6.177, 9.513, 15.869], [1.416, 5.78, 10.425], [8.706, 2.319, 14.148], [10.306, 3.625, 13.14], [9.759, 8.755, 12.732], [5.071, 5.414, 12.991], [6.813, 5.43, 13.91], [7.39, 0.088, 11.714], [9.644, 5.034, 12.074], [3.1, 4.455, 19.036]]}, "structure_after_r2SCAN": {"cell_angstrom": [10.5, 10.5, 29.0], "elements": "O O Si O Si Si Si O O O O Si O O O O O O O Si O Si O Si O Si Si O O Si O Si O O O O O Si O O Si O Si Si O O Si O O O O Si Si O O O Si O Si O O O O O O O O Si O Si Si O O O O O Hf O O Hf Hf Hf O O Hf O O O O O Hf O O Hf Hf Hf Hf O O O O O Hf O Hf O O O Hf O O O O O O O Hf Hf Hf Hf Hf O Hf Hf O O O O O O Hf O O Hf O O O Hf O O Hf O O O O Mg O Ca Ca Mg O Ca Ca O O O Mg O Mg O", "tags": "1010111001001001011010101001001001000011101110100000010011100111011000101121211111112112222112121211112112212112222211111121211111112111122111111111111111111111", "positions_angstrom": [[3.478, 1.409, 10.149], [4.858, 1.587, 7.757], [4.984, 6.848, 9.664], [4.294, 5.002, 6.835], [0.402, 3.617, 16.556], [3.85, 1.912, 11.659], [2.132, 10.258, 15.294], [9.667, 4.363, 6.24], [8.791, 8.791, 8.383], [2.55, 2.136, 12.586], [9.619, 6.216, 7.903], [8.195, 3.984, 6.86], [4.045, 5.79, 10.529], [8.882, 0.385, 5.288], [7.023, 5.058, 6.504], [8.018, 5.236, 10.812], [2.601, 3.229, 6.024], [5.762, 7.874, 10.541], [10.35, 4.422, 10.235], [2.325, 1.642, 6.125], [1.025, 10.725, 14.194], [7.65, 1.052, 6.134], [6.543, 1.414, 14.013], [9.894, 7.629, 8.639], [4.98, 3.016, 16.577], [5.708, 5.776, 7.092], [1.197, 8.036, 6.364], [9.84, 3.263, 17.743], [0.794, 8.129, 7.961], [0.125, 5.529, 6.809], [6.165, 9.264, 13.38], [8.999, 10.402, 8.389], [2.305, 1.253, 7.728], [2.657, 4.912, 12.401], [0.942, 1.291, 5.382], [7.701, 0.554, 7.686], [5.988, 5.991, 8.68], [3.509, 1.893, 8.634], [4.796, 0.721, 12.196], [9.772, 1.131, 12.402], [4.241, 4.891, 11.923], [0.524, 9.231, 5.511], [6.219, 0.344, 12.856], [5.914, 8.619, 14.866], [2.825, 4.591, 15.083], [8.339, 3.732, 8.457], [9.985, 7.559, 13.347], [3.242, 3.494, 8.644], [4.696, 9.592, 7.2], [5.389, 7.23, 6.43], [7.774, 2.646, 6.081], [4.857, 0.524, 6.499], [4.173, 8.086, 7.108], [8.379, 2.678, 10.834], [3.883, 7.493, 8.602], [3.593, 0.827, 5.516], [8.778, 4.071, 9.995], [4.478, 7.962, 15.147], [10.11, 10.458, 13.494], [1.544, 5.079, 7.469], [6.196, 0.616, 5.601], [9.008, 10.71, 14.655], [4.646, 3.348, 11.572], [10.068, 7.345, 10.19], [0.556, 6.672, 5.743], [9.26, 0.355, 9.9], [6.89, 7.34, 15.258], [10.387, 0.167, 5.868], [2.803, 8.039, 6.247], [2.924, 4.26, 7.239], [8.679, 1.153, 11.168], [10.269, 0.291, 7.479], [5.012, 3.405, 20.424], [8.441, 1.778, 20.887], [6.047, 5.176, 21.886], [1.856, 3.471, 17.337], [1.772, 6.923, 22.863], [4.973, 6.91, 20.414], [0.456, 2.668, 15.275], [3.615, 4.541, 16.908], [6.555, 7.107, 17.503], [6.857, 3.796, 16.924], [7.393, 4.218, 15.078], [8.415, 8.697, 20.962], [9.457, 1.674, 22.641], [7.529, 3.4, 19.066], [0.326, 1.608, 19.488], [6.045, 1.676, 21.894], [8.243, 3.424, 22.988], [3.102, 8.674, 22.824], [6.935, 6.929, 21.268], [2.169, 8.646, 15.163], [10.079, 7.813, 14.928], [1.772, 10.42, 22.867], [4.027, 8.676, 20.952], [6.936, 3.425, 21.268], [1.497, 3.267, 19.352], [8.241, 6.918, 22.983], [5.158, 8.38, 17.756], [7.506, 7.178, 19.287], [7.661, 10.461, 19.307], [9.582, 10.542, 17.742], [9.459, 5.174, 22.628], [2.673, 6.6, 17.162], [9.545, 6.718, 16.45], [3.098, 1.672, 22.814], [0.021, 3.416, 21.925], [5.481, 5.401, 17.259], [6.936, 10.426, 21.271], [8.401, 5.162, 20.907], [2.5, 6.87, 20.946], [8.241, 10.42, 22.994], [0.02, 6.922, 21.927], [0.019, 10.42, 21.936], [6.045, 8.676, 21.895], [0.732, 5.169, 23.701], [4.081, 5.146, 20.996], [4.042, 1.646, 20.968], [8.115, 10.4, 16.346], [1.718, 6.641, 19.045], [1.646, 3.522, 13.673], [0.701, 6.722, 12.7], [9.458, 8.674, 22.637], [9.055, 8.834, 19.02], [3.1, 5.176, 22.813], [0.351, 9.126, 19.714], [1.972, 10.216, 17.011], [2.539, 10.367, 20.987], [2.923, 1.682, 19.207], [10.403, 7.237, 18.125], [3.367, 8.446, 16.919], [4.995, 10.404, 20.413], [0.732, 1.674, 23.71], [8.812, 1.694, 18.842], [8.237, 8.415, 17.109], [8.122, 5.541, 17.308], [0.166, 5.148, 16.097], [1.771, 3.421, 22.861], [0.731, 8.669, 23.708], [2.835, 8.622, 18.988], [1.629, 10.478, 19.052], [0.505, 5.052, 19.481], [7.631, 1.774, 16.902], [2.564, 3.444, 21.055], [3.51, 0.521, 15.132], [9.01, 4.95, 19.053], [8.61, 6.708, 13.023], [2.823, 6.744, 14.018], [7.828, 7.564, 10.967], [5.192, 1.314, 15.496], [6.204, 9.915, 15.851], [1.522, 5.908, 10.408], [8.722, 2.673, 14.118], [10.361, 3.947, 13.107], [9.878, 9.069, 12.703], [5.163, 5.628, 13.0], [6.89, 5.794, 13.937], [7.379, 0.34, 11.695], [9.699, 5.335, 11.98], [3.106, 4.974, 19.049]]}, "run_times": ["melt and quench of 2 cells with the learned potential PET-MAD, 64 runs (160 atoms): 2,110 to 10,808 s each on 4 vCPUs (AMD EPYC, Intel Xeon).", "r²SCAN relaxation, 128 runs (160 atoms): 82 to 822 s each on 16 vCPUs (AMD EPYC, Intel Xeon).", "HSE06 single point, 4 runs (160 atoms): 378 to 899 s each on 16 vCPUs (AMD EPYC, Intel Xeon)."]}